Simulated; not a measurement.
{"formula": "La12Ni6Sb", "space_group": "Im-3", "property": "electric field gradients and quadrupole couplings", "method": {"name": "r²SCAN", "program": "our DFT code", "known_error": "In our tests on 74 crystals, 83 quadrupole couplings of various elements lay typically 10% from the measured ones, and within 25% four times in five, though small ones can be far off."}, "notes": ["The gradients are for atoms at rest. Vzz is the tensor's principal value of largest size. A coupling is the size of eQVzz/h, for the isotope's tabulated quadrupole moment Q (Stone, IAEA, INDC(NDS)-0833, 2021).", "Spin–orbit coupling is left out, which can move the gradients at and beside Sb. In our tests it moved some heavy elements' by next to nothing, and Bi's in Bi₂Se₃ by over half.", "The gradient at Ni is less sure than the known error says. In our repeats of gradients over 0.3 × 10²¹ V/m² that passed our other checks, our DFT code's and VASP's sizes differed by over a quarter at 17 of 48 sites of Ni and 12 of 44 of Ir, against 4% of all others."], "caution": "Some of these results are doubtful; see the notes after them.", "structure": {"cell": {"a": 10.244}, "sites": [["La", "24g", 0, 0.1816, 0.3132], ["Ni", "12e", 0.1245, 0, 0.5], ["Sb", "2a", 0, 0, 0]], "relaxed_in": "r²SCAN", "starting_structure": "a calculated one from the Alexandria database"}, "values": {"sites": {"La": {"Vzz_1e21_V_per_m2": -5.71, "asymmetry": 0.32, "Vzz_axis": "at 83° to its shortest bond (to Ni)", "isotope": "139La", "quadrupole_coupling_size_MHz": 28.5, "highest_NQR_line_MHz": 6.04}, "Ni": {"Vzz_1e21_V_per_m2": 7.09, "asymmetry": 0.47, "isotope": "61Ni", "quadrupole_coupling_size_MHz": 27.8, "highest_NQR_line_MHz": 14.4}, "Sb": {"Vzz_1e21_V_per_m2": 0.0}}}, "ground_state": {"method": "r²SCAN", "program": "our DFT code", "energy_above_hull_meV_per_atom": 12, "magnetic_order": "none"}, "notes_on_the_results": {"notes": ["At Ni, a coarser mesh of k-points may change the gradient by up to a quarter, or by 0.04 × 10²¹ V/m² where it is small."]}, "run_times": {"this_property": ["Our DFT code, r²SCAN single point with electric field gradients, 2 runs (19 atoms): 15 s (7×7×7 k-mesh) and 19 s (6×6×6 k-mesh) on 16 vCPUs."]}}